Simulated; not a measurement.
{"formula": "In7GaO12", "space_group": "C2/c", "property": "surface energy and band edges", "of": {"face": "(2 1 -1)", "termination": "3 O, with 2 O at 0.13 Å beneath it as cut"}, "method": {"name": "r²SCAN on a slab, with HSE06 for the band edges that are marked so", "program": "dft", "known_error": "In our tests on ten faces, ionisation energies were on average 0.4 eV off in HSE06 and 0.8 in r²SCAN, and up to 1.1 and 1.7 too low (MgO), and seven faces' affinities 0.3 and 0.4 eV off on average, and up to 0.9 and 1.2; the surface energy is untested."}, "notes": ["The band edges are the crystal's own, and leave out the face's states in the gap.", "The cut breaks 11.4 In–O (2.11 to 2.23 Å) and 2.3 Ga–O (2.01 to 2.05 Å) bonds per nm², for the two new faces together.", "The slab is bare and stoichiometric. A learned potential (PET-OMat) chose its cut and starting positions, from which r²SCAN relaxed it, with its middle held. A reconstruction may have been missed.", "The remaining notes are on the crystal's structure and ground state.", "The gap of an oxide of Zn, Cd, In or tetravalent Sn in r²SCAN is often half the real one."], "structure": {"cell": {"a": 14.171, "b": 10.045, "c": 10.043, "beta": 134.84}, "sites": [["In", "4a", 0, 0, 0], ["In", "4e", 0, 0.2204, 0.25], ["In", "4e", 0, 0.7093, 0.25], ["In", "8f", 0.2148, 0.2512, 0.7178], ["In", "8f", 0.2446, 0.4973, 0.5299], ["Ga", "4b", 0, 0.5, 0], ["O", "8f", 0.0841, 0.3729, 0.4545], ["O", "8f", 0.098, 0.1341, 0.7419], ["O", "8f", 0.1269, 0.3665, 0.0392], ["O", "8f", 0.1336, 0.4155, 0.7617], ["O", "8f", 0.1346, 0.1396, 0.2293], ["O", "8f", 0.1398, 0.0983, 0.5065]], "relaxed_in": "r²SCAN", "starting_structure": "an ordered model of a disordered alloy, made by putting other elements into a structure from the Materials Project or the Crystallography Open Database and relaxing it with the learned potential PET-OMat", "slab": {"atoms": 240, "thickness_A": 17.4, "surface_cell": {"a": 14.2, "b": 14.21, "gamma": 60.2}}}, "values": {"surface_energy_J_per_m2": 0.97, "ionisation_energy_eV": 6.85, "electron_affinity_eV": 5.14, "ionisation_energy_hse06_eV": 7.52, "electron_affinity_hse06_eV": 4.86, "gap_at_face_eV": 1.37, "filled_surface_states_above_valence_top_eV": 0.34, "tensile_surface_stress_averaged_over_directions_N_per_m": 2.0, "outer_atoms_move_out_from_slab_middle_A": {"O": 0.01}}, "ground_state": {"method": "r²SCAN", "program": "dft", "energy_above_hull_meV_per_atom": 19, "magnetic_order": "none"}, "run_times": {"this_property": ["The learned potential PET-OMat, first guess at the structure, which DFT may not use (40 atoms): 8 s on 4 vCPUs (AMD EPYC).", "The learned potential PET-OMat, screening and relaxations of candidate slabs, 4 runs: from 1.7 min (at most 128 atoms, 1 face) to 7.0 min (at most 128 atoms, 12 faces) on 16 vCPUs, summing to 15 min.", "r²SCAN relaxation in a fixed cell, 8 runs (4 k-points, cell with vacuum): from 35 s (80 atoms, 5 steps) to 3.1 min (240 atoms, 4 steps) on 16 vCPUs (AMD EPYC), summing to 9.8 min.", "r²SCAN single point, 18 runs: from 11 s (40 atoms, 36 k-points) to 2.8 min (240 atoms, 4 k-points, cell with vacuum) on 16 vCPUs (AMD EPYC), summing to 17 min.", "r²SCAN single point with band energies, 5 runs: from 8 s (40 atoms, 3×3×3 k-mesh, bands at 1 k-point) to 6.3 min (240 atoms, 4 k-points, bands at 14 k-points, cell with vacuum) on 16 vCPUs (AMD EPYC), summing to 16 min.", "r²SCAN single point with band energies (40 atoms, 16 k-points, bands at 1 k-point): 16 s on 4 vCPUs (AMD EPYC).", "HSE06 single point with band energies (40 atoms, 3×3×3 k-mesh, bands at 3 k-points): 51 s on 32 vCPUs (AMD EPYC).", "HSE06 single point (160 atoms, 1 k-point, cell with vacuum): 15 min on 32 vCPUs (AMD EPYC).", "HSE06 single point, 3 runs (80 atoms, 4 k-points, cell with vacuum): 44 to 56 min each on 16 vCPUs (AMD EPYC), summing to 2.6 h.", "Together these used 65 vCPU-hours.", "These runs were for 4 cuts of its faces together."]}}